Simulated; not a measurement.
{"series": "Guests making the same hops into vacancies of amorphous NbN, in which only the guest changes", "guest": "B", "host": "amorphous NbN", "what": "One B atom on a site of Nb, hopping into a vacancy of that site's element beside it. A real glass needn't diffuse by vacancies, which can close up, above all when it's warm.", "method": "Plane-wave PAW DFT in our DFT code, in neutral cells at the host's own lattice, with a Gaussian smearing of 0.1 eV and no vibrational terms. r²SCAN relaxed the atoms to about 0.025 eV/Å, and ran climbing-image elastic bands to 0.06, at the one k-point (¼, ¼, ¼) and without the program's default test that a top has only one unstable direction. Its energies are single points with a search for lower electronic states, on a shifted 2×2×2 mesh, with a smooth cutoff centred on 510 eV, and are extrapolated to no smearing. PBEsol and RPBE have the same structures, scaled to the host's volume in that functional, with no relaxation or search of their own, so a very low barrier can come out negative. They start from r²SCAN's state, or for a foreign guest from V to Ni afresh, with a moment on it.", "search": "The learned potential PET-MAD-S 1.6 tried 24 random vacancies, each with up to three of its nearest like atoms. 23 stayed open at both ends of a hop with a barrier, and each took its easiest such hop. r²SCAN ran 12 of them for the host's own atom, and these are among those that it confirmed. So they aren't a fair sample of all its sites, and probably favour that atom over a guest. A guest starts from that atom's band. The potential also relaxed three bowed paths for it, and r²SCAN ran the lowest that went another way, if that was about as low. Other neighbours' hops, and the vacancy's way back round the guest, weren't tried.", "definitions": "The substitution energy is that of exchanging a host atom for the guest, with both elements as reservoirs. It and the binding count from any lower state to which the host relaxed once its atom was put back (host_settled_by_eV). A vacancy's formation energy is against its own element too. The binding is positive where the guest makes the vacancy cheaper to form. The barrier is the path's top over its start. The activation over the host's own atom is the guest's barrier, less that atom's on the same hop and less the binding. An element's reference is its crystal, relaxed in each functional: α-rhombohedral B; body-centred cubic Nb. A rate is (kT/h) exp(−barrier/kT), with that prefactor assumed, for a guest that is already at the start. It ignores the hop back, and so is no rate of diffusion. Neighbours lie within 0.45 Å of the sum of the two covalent radii. Charges and volumes are Bader's, and are null where the program warned of unstable basins at or beside the guest, and for Be, whose charges proved erratic. Moments are Hirshfeld's, and in a host that is otherwise no magnet a small one on the cell alone may be an artefact. atoms_near lists those within 3.6 Å of the guest, by their x, y and z from it in Å. band is at the one k-point, and gives each image's distance of the guest from its start in Å, and its energy in eV. Of the other bands, an unfinished one was usually stopped as too high, so its top is no saddle, and one to no well ends under 0.05 eV below its top. band's_warnings are the program's own codes. estimated_change_at_a_relaxed_volume_eV comes from the pressures and the bulk modulus, and isn't included in any value.", "lab_check": "This sort of host hasn't been checked. In metallic glasses, changes between guests in the main method's mean activation over the host's own atom missed those in measured activation energies of diffusion by 105% of their size.", "known_errors": "Sites differ, and one guest's barriers in one host scatter by a median 60% of their mean. A missed path leaves a barrier too high. Twice as many bowed paths from another seed moved 48 barriers by a mean of 0.000 eV (0.0% of their mean size). Going from the one k-point to the mesh moved 1309 barriers of voids and vacancies by a mean of 0.05 eV (5% of their mean size), and a 3×3×3 mesh then moved 16 voids' barriers by a mean of 0.02 eV (1% of their mean size). VASP's r²SCAN, on the same structures, differed from 23 barriers by a mean of 0.005 eV (0.5% of their mean size). The test of a top's order left 13 voids' barriers unchanged, 12 of them in metallic glasses. Three more, in trial cells of nitrides, gave no comparison, as the repeat found a lower start. No larger cell was tried.", "the_host": {"cells": "3 periodic cells with no surface, chosen from four or five for a low energy and no strong Bragg peak, though so small a cell can be partly ordered or demixed. Learned potentials quenched them from the melt (NEP89, under 1 GPa, at about 100 K/ps; PET-MAD-S 1.6 at about 200 K/ps), with springs to keep hot anions from pairing. The learned PET-MAD-S 1.6 annealed each briefly and kept whichever of 500 or more local disturbances, swaps of unlike atoms among them, lowered it, and r²SCAN relaxed it to about zero stress. Such a glass can still settle further, and a deposited film can be more porous, less pure or crystalline.", "atoms_in_a_cell": {"N": 56, "Nb": 56}, "in_r²SCAN_without_spin": {"density_g_cm3": 7.47, "one_cell's_rough_bulk_modulus_GPa": 240, "states_at_the_Fermi_level_per_eV_and_atom": 0.36, "mean_Bader_charges_e": {"N": -1.64, "Nb": 1.64}}}, "over_the_hops": {"on_Nb_sites": {"substitution_energy_eV": {"count": 4, "mean": {"r²SCAN": 2.35, "PBEsol": 2.55, "RPBE": 2.08}, "r²SCAN's_range": [1.58, 3.26], "r²SCAN's_standard_error": 0.35, "methods'_agreement_beyond_0.05_eV": {"on_each_member's_sign": {"agree": 4, "disagree": 0}, "on_each_pair's_order": {"agree": 5, "disagree": 0, "too_close_to_tell": 1}}}, "binding_to_the_vacancy_eV": {"count": 2, "mean": {"r²SCAN": 0.05, "PBEsol": 0.11, "RPBE": 0.01}, "r²SCAN's_range": [-0.42, 0.53], "r²SCAN's_standard_error": 0.47, "methods'_agreement_beyond_0.05_eV": {"on_each_member's_sign": {"agree": 2, "disagree": 0}, "on_each_pair's_order": {"agree": 1, "disagree": 0}}}, "barrier_eV": {"count": 3, "mean": {"r²SCAN": 1.26, "PBEsol": 1.21, "RPBE": 1.16}, "r²SCAN's_range": [0.95, 1.63], "r²SCAN's_standard_error": 0.2, "methods'_agreement_beyond_0.05_eV": {"on_each_member's_sign": {"agree": 3, "disagree": 0}, "on_each_pair's_order": {"agree": 3, "disagree": 0}}}, "activation_over_the_host's_own_atom_eV": {"count": 2, "mean": {"r²SCAN": -0.86, "PBEsol": -1.04, "RPBE": -0.89}, "r²SCAN's_range": [-1.34, -0.38], "r²SCAN's_standard_error": 0.48, "methods'_agreement_beyond_0.05_eV": {"on_each_member's_sign": {"agree": 2, "disagree": 0}, "on_each_pair's_order": {"agree": 1, "disagree": 0}}}}}, "hops": [{"hop": 1, "cell": 1, "between_sites_of": "Nb", "doubts": ["At the start, the guest lies over 1 Å from its place in the hop of the host's own atom."], "barrier_eV": {"r²SCAN": 1.19, "PBEsol": 1.03, "RPBE": 1.15}, "end_over_start_eV": {"r²SCAN": -0.39, "PBEsol": -0.43, "RPBE": -0.33}, "substitution_energy_eV": {"r²SCAN": 3.26, "PBEsol": 3.54, "RPBE": 3.0}, "binding_to_the_vacancy_eV": {"r²SCAN": 0.53, "PBEsol": 0.59, "RPBE": 0.53}, "activation_over_the_host's_own_atom_eV": {"r²SCAN": -1.34, "PBEsol": -1.64, "RPBE": -1.46}, "barrier_of_the_host's_own_atom_eV": {"r²SCAN": 2.01, "PBEsol": 2.09, "RPBE": 2.08}, "vacancy's_formation_energy_with_no_guest_eV": {"r²SCAN": 2.14, "PBEsol": 2.45, "RPBE": 1.7}, "log10_of_the_hop's_rate_per_s": {"100 °C": {"r²SCAN": -3.2, "PBEsol": -1.1, "RPBE": -2.7, "spread": 2.1}, "400 °C": {"r²SCAN": 4.3, "PBEsol": 5.4, "RPBE": 4.5, "spread": 1.1}}, "in_r²SCAN": {"with_no_vacancy": {"distance_from_the_site_Å": 1.0, "neighbours": {"N": {"count": 2, "shortest_Å": 1.44, "mean_Å": 1.44}, "Nb": {"count": 4, "shortest_Å": 2.34, "mean_Å": 2.53}}, "charge_e": 1.31, "volume_Å³": 5.4, "moment_μB": 0.0}, "at_the_start": {"neighbours": {"N": {"count": 2, "shortest_Å": 1.4, "mean_Å": 1.41}, "Nb": {"count": 3, "shortest_Å": 2.38, "mean_Å": 2.39}}, "charge_e": 1.51, "volume_Å³": 4.7, "moment_μB": 0.0}, "at_the_top": {"neighbours": {"N": {"count": 3, "shortest_Å": 1.49, "mean_Å": 1.65}, "Nb": {"count": 3, "shortest_Å": 2.4, "mean_Å": 2.51}}, "charge_e": 1.56, "volume_Å³": 4.0, "moment_μB": 0.0, "atoms_near": "N -0.85 1.20 -0.26; N 0.28 -1.49 0.19; N 0.72 0.33 1.77; N -0.67 -0.51 -2.10; Nb 2.38 -0.31 0.01; Nb 0.57 1.08 -2.16; Nb 0.88 2.24 1.08; N -2.23 0.06 1.88; Nb 0.75 -1.67 2.33; N 2.19 -0.38 -2.12; Nb -2.46 1.94 0.99; N 1.25 2.91 -0.95; Nb -2.43 0.97 -2.08; N 2.98 1.34 0.97; Nb -0.82 0.77 3.23; Nb -0.82 -3.33 0.31; Nb 0.79 -1.85 -2.89"}, "moving_most_across_the_top": "the guest", "at_the_end": {"neighbours": {"N": {"count": 3, "shortest_Å": 1.46, "mean_Å": 1.51}, "Nb": {"count": 3, "shortest_Å": 2.56, "mean_Å": 2.7}}, "charge_e": 2.08, "volume_Å³": 2.6, "moment_μB": 0.0}, "jump_Å": 3.45, "neighbours_left_behind": 5, "other_atoms_that_moved_over_1_Å": [], "band": [[0.0, 0.0], [0.9, 0.64], [1.6, 0.7], [2.2, 0.07], [2.6, 0.06], [2.4, 0.14], [2.6, 0.92], [3.3, 0.09], [3.6, 1.03], [3.6], [3.5, -0.22]], "band's_warnings": ["neb_end_point"], "other_bands'_tops_eV": ["1.46"], "moved_with_spin": false, "rise_in_the_cell's_pressure_from_start_to_top_GPa": -0.7, "estimated_change_at_a_relaxed_volume_eV": {"barrier": -0.03}}}, {"hop": 2, "cell": 1, "between_sites_of": "Nb", "no_binding": "Beside the vacancy the guest led to an arrangement that is lower for the host's own atom too, and that gain would count as binding.", "doubts": ["At the start, the guest lies over 1 Å from its place in the hop of the host's own atom.", "Some of these results are doubtful; see the notes after them."], "barrier_eV": {"r²SCAN": 0.95, "PBEsol": 0.81, "RPBE": 0.89}, "end_over_start_eV": {"r²SCAN": 0.6, "PBEsol": 0.38, "RPBE": 0.5}, "substitution_energy_eV": {"r²SCAN": 2.19, "PBEsol": 2.37, "RPBE": 2.0}, "barrier_of_the_host's_own_atom_eV": {"r²SCAN": 0.76, "PBEsol": 0.9, "RPBE": 0.91}, "vacancy's_formation_energy_with_no_guest_eV": {"r²SCAN": 1.62, "PBEsol": 2.1, "RPBE": 1.29}, "log10_of_the_hop's_rate_per_s": {"100 °C": {"r²SCAN": 0.0, "PBEsol": 2.0, "RPBE": 0.9, "spread": 2.0}, "400 °C": {"r²SCAN": 6.0, "PBEsol": 7.1, "RPBE": 6.5, "spread": 1.1}}, "in_r²SCAN": {"with_no_vacancy": {"distance_from_the_site_Å": 0.9, "neighbours": {"N": {"count": 3, "shortest_Å": 1.49, "mean_Å": 1.5}, "Nb": {"count": 2, "shortest_Å": 2.34, "mean_Å": 2.52}}, "charge_e": 2.12, "volume_Å³": 2.4, "moment_μB": 0.0}, "at_the_start": {"neighbours": {"N": {"count": 3, "shortest_Å": 1.46, "mean_Å": 1.48}, "Nb": {"count": 2, "shortest_Å": 2.68, "mean_Å": 2.72}}, "charge_e": 2.27, "volume_Å³": 2.1, "moment_μB": 0.0, "atoms_near": "N 0.94 1.11 -0.01; N -0.32 -0.64 -1.30; N -0.70 -0.57 1.21; Nb 1.24 1.01 -2.15; Nb -1.82 -2.04 -0.41; N -0.80 2.31 1.41; Nb -0.38 0.79 2.80; N 2.52 -0.94 -1.58; N -3.12 -0.43 -0.21; N -0.25 2.39 -2.13; Nb 0.31 3.18 -0.30; N 3.05 -0.39 1.07; Nb 0.98 -2.39 -2.10; Nb 2.38 1.50 1.81; Nb -2.87 -0.52 1.83; Nb -1.18 -0.50 -3.23"}, "at_the_top": {"neighbours": {"N": {"count": 2, "shortest_Å": 1.38, "mean_Å": 1.4}, "Nb": {"count": 2, "shortest_Å": 2.28, "mean_Å": 2.56}}, "charge_e": 2.04, "volume_Å³": 2.9, "moment_μB": 0.0, "atoms_near": "N 0.60 0.07 -1.24; N 0.05 -0.41 1.35; N -2.04 -0.06 -0.15; Nb -1.04 -2.01 -0.28; N 0.34 2.42 1.26; Nb -2.06 -0.22 1.94; Nb -0.28 -0.23 -3.13; Nb 0.48 1.15 2.92; Nb 2.20 1.28 -2.10; Nb -1.75 2.54 1.39; N 2.75 2.08 -0.23; Nb 1.82 -2.22 -2.04; N -2.04 0.91 -2.74; Nb 0.39 -1.98 2.91; N -0.70 -3.26 1.35"}, "moving_most_across_the_top": "the guest", "at_the_end": {"neighbours": {"N": {"count": 3, "shortest_Å": 1.47, "mean_Å": 1.49}, "Nb": {"count": 2, "shortest_Å": 2.23, "mean_Å": 2.46}}, "charge_e": 2.16, "volume_Å³": 2.3, "moment_μB": 0.0}, "jump_Å": 1.2, "neighbours_left_behind": 2, "other_atoms_that_moved_over_1_Å": ["N 1.1"], "band": [[0.0, 0.0], [0.4, 0.74], [1.1, 0.15], [0.6, 0.96], [0.0, 0.01], [0.1, 0.17], [0.4, 1.04], [0.6, 0.75], [0.9], [1.2, 0.87]], "other_bands'_tops_eV": ["1.22"], "moved_with_spin": false, "rise_in_the_cell's_pressure_from_start_to_top_GPa": -0.02, "estimated_change_at_a_relaxed_volume_eV": {"barrier": 0.0}}, "notes_on_the_results": {"doubts": ["At the end, the guest lies over 1 Å from its place in the hop of the host's own atom."]}}, {"hop": 3, "cell": 2, "between_sites_of": "Nb", "doubts": ["Some of these results are doubtful; see the notes after them."], "barrier_eV": {"r²SCAN": 1.63, "PBEsol": 1.78, "RPBE": 1.43}, "end_over_start_eV": {"r²SCAN": -0.01, "PBEsol": 0.18, "RPBE": -0.1}, "substitution_energy_eV": {"r²SCAN": 2.35, "PBEsol": 2.54, "RPBE": 2.01}, "binding_to_the_vacancy_eV": {"r²SCAN": -0.42, "PBEsol": -0.36, "RPBE": -0.52}, "activation_over_the_host's_own_atom_eV": {"r²SCAN": -0.38, "PBEsol": -0.44, "RPBE": -0.33}, "barrier_of_the_host's_own_atom_eV": {"r²SCAN": 2.43, "PBEsol": 2.58, "RPBE": 2.27}, "vacancy's_formation_energy_with_no_guest_eV": {"r²SCAN": 0.37, "PBEsol": 0.47, "RPBE": -0.12}, "log10_of_the_hop's_rate_per_s": {"100 °C": {"r²SCAN": -9.1, "PBEsol": -11.2, "RPBE": -6.4, "spread": 4.8}, "400 °C": {"r²SCAN": 1.0, "PBEsol": -0.2, "RPBE": 2.5, "spread": 2.7}}, "in_r²SCAN": {"with_no_vacancy": {"distance_from_the_site_Å": 0.8, "neighbours": {"N": {"count": 2, "shortest_Å": 1.48, "mean_Å": 1.49}, "Nb": {"count": 3, "shortest_Å": 2.38, "mean_Å": 2.56}}, "charge_e": 1.21, "volume_Å³": 6.4, "moment_μB": 0.0}, "at_the_start": {"neighbours": {"N": {"count": 3, "shortest_Å": 1.46, "mean_Å": 1.49}, "Nb": {"count": 3, "shortest_Å": 2.56, "mean_Å": 2.72}}, "charge_e": 2.22, "volume_Å³": 2.2, "moment_μB": 0.0, "atoms_near": "N -1.43 -0.13 -0.26; N 0.61 -1.34 0.28; N 0.86 1.20 -0.29; Nb -0.86 -2.11 -1.16; Nb 2.66 0.06 -0.61; Nb 0.44 1.41 -2.48; N 1.14 0.52 2.61; N -1.75 1.59 2.01; Nb 2.14 -1.24 1.96; N -1.44 -1.36 2.51; Nb -2.42 0.46 -2.12; Nb 2.10 2.02 1.53; N 2.01 -0.16 -2.63; Nb -2.83 -1.60 0.69; Nb -3.05 1.19 0.61; N -0.70 -0.25 -3.32; Nb -0.44 -3.02 1.82"}, "at_the_top": {"neighbours": {"N": {"count": 1, "shortest_Å": 1.43, "mean_Å": 1.43}, "Nb": {"count": 3, "shortest_Å": 2.31, "mean_Å": 2.57}}, "charge_e": 0.73, "volume_Å³": 9.4, "moment_μB": 0.0, "atoms_near": "N 1.39 -0.33 0.12; N 0.39 1.58 -1.27; Nb 0.83 -0.41 -2.11; Nb -2.23 -0.63 0.91; N -2.47 0.50 -0.90; N -1.27 -0.35 2.55; Nb -1.91 -1.31 -1.76; Nb 2.59 1.29 -0.93; N -1.84 -2.46 0.01; Nb -1.42 1.59 -2.38; Nb 2.53 0.17 2.04; Nb 3.03 -1.69 -0.16; N 1.23 1.66 2.81"}, "moving_most_across_the_top": "the guest", "at_the_end": {"neighbours": {"N": {"count": 3, "shortest_Å": 1.49, "mean_Å": 1.49}, "Nb": {"count": 3, "shortest_Å": 2.49, "mean_Å": 2.6}}, "charge_e": 2.18, "volume_Å³": 2.5, "moment_μB": 0.0}, "jump_Å": 2.89, "neighbours_left_behind": 4, "other_atoms_that_moved_over_1_Å": ["N 1.1"], "band": [[0.0, 0.0], [0.6, 0.59], [0.9, 0.68], [1.4, 0.68], [1.9, 1.57], [2.2, 1.13], [2.6, 0.92], [2.7, 1.08], [2.9, 0.05]], "other_bands'_tops_eV": ["1.57"], "moved_with_spin": false, "rise_in_the_cell's_pressure_from_start_to_top_GPa": 1.42, "estimated_change_at_a_relaxed_volume_eV": {"barrier": 0.04}}, "notes_on_the_results": {"doubts": ["At the end, the guest lies over 1 Å from its place in the hop of the host's own atom."]}}, {"hop": 4, "cell": 3, "between_sites_of": "Nb", "no_barrier": "From both sites the guest relaxed to within 1 Å of one place, so it makes no hop between them.", "no_binding": "The guest's places with and without the vacancy are 2.5 Å apart, so the difference between two sites would count as binding.", "doubts": ["At the start, the guest lies over 1 Å from its place in the hop of the host's own atom."], "substitution_energy_eV": {"r²SCAN": 1.58, "PBEsol": 1.76, "RPBE": 1.31}, "barrier_of_the_host's_own_atom_eV": {"r²SCAN": 0.47, "PBEsol": 0.57, "RPBE": 0.51}, "vacancy's_formation_energy_with_no_guest_eV": {"r²SCAN": 1.53, "PBEsol": 1.88, "RPBE": 1.11}, "in_r²SCAN": {"with_no_vacancy": {"distance_from_the_site_Å": 1.0, "neighbours": {"N": {"count": 3, "shortest_Å": 1.48, "mean_Å": 1.5}, "Nb": {"count": 3, "shortest_Å": 2.28, "mean_Å": 2.68}}, "charge_e": 2.05, "volume_Å³": 2.6, "moment_μB": 0.0}, "at_the_start": {"neighbours": {"N": {"count": 2, "shortest_Å": 1.34, "mean_Å": 1.35}, "Nb": {"count": 2, "shortest_Å": 2.73, "mean_Å": 2.8}}, "charge_e": 2.15, "volume_Å³": 3.1, "moment_μB": 0.0, "atoms_near": "N -0.31 0.59 -1.16; N 0.36 -0.61 1.17; Nb -1.20 -1.04 -2.22; Nb -0.02 0.70 2.78; Nb 1.89 -1.44 -1.94; Nb -0.70 -2.38 1.84; N -2.38 -1.13 1.66; N 1.11 2.78 1.00; N -1.38 2.00 2.09; N 0.15 -2.67 -1.77; N 3.12 -1.02 -0.01; Nb 2.13 -1.77 1.79; Nb -2.09 1.86 -1.85; N -3.04 1.74 -0.01"}}}], "run_times": ["r²SCAN relaxations and elastic bands in our DFT code, for a hop into a vacancy, 3 runs (111 atoms): 34 to 56 s each on one H200.", "searches for lower electronic states, and single points in r²SCAN, PBEsol and RPBE, in our DFT code, 7 runs (111 to 112 atoms): 28 to 86 s each on one H200.", "a search for paths on the learned potential PET-MAD-S 1.6, 4 runs (111 atoms): 509 to 1,091 s each on 4 vCPUs (AMD EPYC, Intel Xeon).", "r²SCAN relaxations and elastic bands in our DFT code, for a hop into a vacancy, 5 runs (111 atoms): 23 to 93 s each on one H100.", "searches for lower electronic states, and single points in r²SCAN, PBEsol and RPBE, in our DFT code, 8 runs (111 to 112 atoms): 29 to 87 s each on one H100.", "r²SCAN relaxations in our DFT code, of a guest on the host's site, 4 runs (112 atoms): 117 to 204 s each on 8 vCPUs (AMD EPYC, AMD EPYC 9755).", "r²SCAN relaxation of an element's crystal in our DFT code, 2 runs (1 to 12 atoms): 8 to 9 s each on 8 vCPUs (AMD EPYC).", "PBEsol relaxation of an element's crystal in our DFT code, 2 runs (1 to 12 atoms): 7 s each on 8 vCPUs (AMD EPYC).", "RPBE relaxation of an element's crystal in our DFT code, 2 runs (1 to 12 atoms): 6 to 7 s each on 8 vCPUs (AMD EPYC)."]}